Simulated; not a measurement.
{"formula": "Ti2Zn3Ga", "space_group": "Pmm2", "property": "orbital make-up of the electronic states", "method": {"name": "r²SCAN, with Löwdin's projections of the states", "program": "our DFT code", "known_error": "In our tests on 61 crystals, our DFT code and VASP agreed within 0.05 eV on a centre and 1 point on a share nine times in ten, but another choice of orbitals often changes a share by 10 to 60% of itself, and typically moves a centre by 0.1 eV, or by 0.3 for an early metal's d and 0.7 for a metal's p."}, "notes": ["Our DFT code projects the states on free atoms' orbitals, made orthogonal by Löwdin's method, and our own script averages over energy, so counts and shares are approximate.", "A shell's centre is the mean energy of the middle 80% of its filled states, over all its element's atoms, and its marks are the means around their 10% and 90% points. Its count includes its share of the bonds, so a formally empty shell has one too.", "In our tests against measurement (in arXiv:1505.05245 and arXiv:2007.11150), r²SCAN put the d states of Zn and Cd 1.6 to 3.2 eV too high.", "Energies are from the Fermi level, and states are counted down to −17 eV. A shell may have gaps between its marks, so its centre is a mean and needn't be a level. Weight in a distant band can pull a mark far out, and the centre too.", "Densities of states are of both spins, and are converged to about 5%, except beside narrow peaks and in dips. Those at the Fermi level are averaged over about 0.1 eV, so beside a steep edge they take in its tail.", "The rest of the states lies in shells that aren't named, such as most elements' outer s, or in no orbital, as between the atoms. Most metals' empty p shells aren't projected on, so their neighbours' counts and shares take in part of that weight."], "values": {"filled_shells": {"Ti 3d": {"electrons_per_atom": 3.2, "centre_eV": -1.41, "lower_mark_eV": -4.9, "upper_mark_eV": -0.2}, "Zn 3d": {"electrons_per_atom": 9.9, "centre_eV": -7.48, "lower_mark_eV": -8.0, "upper_mark_eV": -6.9}, "Ga 4s": {"electrons_per_atom": 1.3, "centre_eV": -7.13, "lower_mark_eV": -9.7, "upper_mark_eV": -3.0}, "Ga 4p": {"electrons_per_atom": 3.0, "centre_eV": -3.32, "lower_mark_eV": -7.5, "upper_mark_eV": -1.1}}, "states_at_the_fermi_level_per_eV_per_atom": 0.54, "mean_states_per_eV_per_atom_in_ranges_from_the_fermi_level": {"−1.5 to 0 eV": 0.63, "−0.3 to 0 eV": 0.64, "0 to 0.3 eV": 0.47, "0 to 1.5 eV": 0.73}, "shares_at_the_fermi_level_percent": {"Ti 3d": 82, "Ga 4p": 3, "Zn 3d": 1, "the rest": 14}, "states_at_the_fermi_level_per_eV_per_atom_of_its_element": {"Ti 3d": 1.34, "Zn 3d": 0.016, "Ga 4s": 0.005, "Ga 4p": 0.1}}, "structure": {"cell": {"a": 2.927, "b": 4.214, "c": 7.283}, "sites": [["Ti", "1a", 0, 0, 0], ["Ti", "1b", 0, 0.5, 0.4946], ["Zn", "1c", 0.5, 0, 0.3348], ["Zn", "1c", 0.5, 0, 0.666], ["Zn", "1d", 0.5, 0.5, 0.8263], ["Ga", "1d", 0.5, 0.5, 0.1623]], "relaxed_in": "r²SCAN", "starting_structure": "a calculated one from the Alexandria database"}, "ground_state": {"method": "r²SCAN", "program": "our DFT code", "energy_above_hull_meV_per_atom": 43, "magnetic_order": "none"}, "notes_on_the_results": {"notes": ["Within 1.5 eV of the Fermi level the density of states, per eV and atom and averaged over about 0.1 eV, is highest (1.28) at +0.95 eV. Within 1.5 eV of the Fermi level it is lowest (0.36) at +0.45 eV."]}, "run_times": {"this_property": ["Our DFT code, r²SCAN single point with density of states (6 atoms, 540 k-points, 3,168-point k-mesh for the density of states): 24 s on 16 vCPUs (AMD EPYC)."]}}